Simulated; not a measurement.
{"formula": "Ca3Pd3Sn", "space_group": "Cmcm", "property": "relaxed structure and formation energy", "method": {"name": "r²SCAN", "program": "dft", "known_error": "On alloys and other crystals with few anions or none in our tests, it missed measured formation enthalpies by 0.05 eV per atom and volumes by 1.5% on average. Its competing phases and elements may have used any of our builds. Put on one zero, their energies agreed within 0.13 meV per atom in nine of ten, but about one magnetic run in fifty ended in another state."}, "notes": ["A learned potential took the relaxation's first steps, and DFT finished it. No distortion of lower symmetry was looked for, except any that an order of spins or orbitals brings, so the crystal may be unstable against one.", "The values with spin–orbit coupling rest on a further run, with no atom moved. All the others leave it out.", "The hull is built from a list of measured and predicted phases of these elements, in the same method. Most of those were relaxed by a learned potential and then loosely by DFT, which in a few left the potential's cell as it was.", "In our tests the cohesive energies of 22 transition metals missed by 0.4 eV per atom on average, and a compound carries its elements' errors in proportion.", "The states at the Fermi level are averaged over about 0.1 eV.", "A label such as Ca1 counts that element's sites, in the structure's order.", "The formation energy is relative to fcc Ca, fcc Pd (ferromagnetic in r²SCAN, unlike the real metal; the moments lower that metal by about 10 meV per Pd atom) and grey Sn.", "Our list of phases has no other structure of this formula, so none was compared.", "r²SCAN puts grey tin, the reference for Sn, about 0.1 eV per atom too far below white tin, the metal (against the real difference in Mehl et al., arXiv:2010.07168). So a metal's formation energy can be about 0.1 eV too high for each Sn atom, as our fit to measured intermetallics also finds, with a wide scatter. That changes its energy above the hull only where elemental Sn is a competing phase."], "values": {"formation_energy_eV_per_atom": -0.739, "energy_above_hull_meV_per_atom": 36, "cohesive_energy_eV_per_atom": 3.85, "band_gap_eV": 0.0, "states_at_fermi_level_per_eV_per_atom": 0.51, "unenhanced_sommerfeld_coefficient_mJ_per_K2_per_mol_of_atoms": 1.21, "density_g_per_cm3": 5.69, "volume_Å3_per_atom": 23.29, "magnetic_order": "none", "formation_energy_with_spin_orbit_eV_per_atom": -0.735, "band_gap_with_spin_orbit_eV": 0.0, "states_at_fermi_level_with_spin_orbit_per_eV_per_atom": 0.51, "dimensions_of_bonding": 3, "is_polar": false, "nearest_neighbours_Å": {"Pd–Pd": 2.68, "Pd–Sn": 2.69, "Ca–Pd": 3.07}, "neighbours": {"Ca1": "7 Pd (1 at 3.07, 2 at 3.16 and 4 at 3.17 Å), 2 Sn at 3.50 Å and 6 Ca (2 at 3.62 and 4 at 3.80 Å)", "Ca2": "6 Pd at 3.07 to 3.15 Å, 3 Sn (2 at 3.44 and 1 at 3.45 Å) and 5 Ca (1 at 3.62, 2 at 3.75 and 2 at 3.80 Å)", "Pd1": "2 Pd at 2.68 Å (109° apart) and 7 Ca (5 at 3.07 and 2 at 3.16 Å)", "Pd2": "2 Pd at 2.68 and 3.14 Å, 2 Sn at 2.69 Å and 6 Ca at 3.08 to 3.17 Å", "Sn": "4 Pd at 2.69 Å and 8 Ca (4 at 3.44, 2 at 3.45 and 2 at 3.50 Å) [distorted icosahedron]"}, "lowest_mixture_of_other_formulas": [{"formula": "Ca2Pd2Sn", "space_group": "C2/c", "share_of_atoms": 0.714, "formation_energy_eV_per_atom": -0.816, "structure_is_from": "OQMD"}, {"formula": "CaPd", "space_group": "Cmcm", "share_of_atoms": 0.286, "formation_energy_eV_per_atom": -0.67, "structure_is_by_analogy": true}], "energy_above_that_mixture_meV_per_atom": 36}, "structure": {"cell": {"a": 4.363, "b": 10.694, "c": 13.974}, "sites": [["Ca", "4c", 0, 0.0125, 0.25], ["Ca", "8f", 0, 0.2924, 0.1042], ["Pd", "4c", 0, 0.7258, 0.25], ["Pd", "8f", 0, 0.419, 0.5935], ["Sn", "4a", 0, 0, 0]], "relaxed_in": "r²SCAN", "before_relaxation": {"source": "a calculated one from the Alexandria database", "space_group": "Cmcm", "cell": {"a": 4.467, "b": 10.705, "c": 13.865}, "sites": [["Ca", "4c", 0, 0.0131, 0.25], ["Ca", "8f", 0, 0.2923, 0.104], ["Pd", "4c", 0, 0.7291, 0.25], ["Pd", "8f", 0, 0.4191, 0.5927], ["Sn", "4a", 0, 0, 0]]}}, "notes_on_the_results": {"notes": ["The relaxed crystal is itself among the listed phases, one from Alexandria.", "No lower state came from starting with parallel or opposed spins."]}, "run_times": {"relaxation_and_ground_state": ["The learned potential PET-MAD, first guess at the structure, which DFT may not use (14 atoms): 20 s on 4 vCPUs (Intel Xeon).", "r²SCAN single point, 9 runs: from 13 s (14 atoms, 128 k-points, light settings) to 3.5 min (28 atoms, 60 k-points, spin-polarised, light settings) on 4 vCPUs, summing to 9.4 min.", "r²SCAN single point, 3 runs (spin-polarised, light settings): from 7 s to 29 s (both of those: 14 atoms, 120 k-points) on 16 vCPUs, summing to 57 s.", "r²SCAN relaxation, 2 runs (14 atoms, 5 steps): 39 s (180 k-points) and 76 s (288 k-points) on 4 vCPUs.", "r²SCAN single point with band energies (14 atoms, 180 k-points, bands at 150 k-points): 40 s on 4 vCPUs (AMD EPYC 9R45).", "r²SCAN single point with density of states (14 atoms, 96 k-points, 768-point k-mesh for the density of states): 67 s on 4 vCPUs (Intel Xeon Platinum 8259CL).", "r²SCAN+SOC single point with density of states (14 atoms, 96 k-points, 768-point k-mesh for the density of states): 1.7 min on 16 vCPUs (Intel Xeon).", "Together these used 97 vCPU-minutes."]}}